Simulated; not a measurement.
{"formula": "CdS", "space_group": "F-43m", "property": "barrier to an ion's migration", "of": {"ion": "Cd", "charge": 2, "mechanism": "vacancy", "path": "the easiest"}, "method": {"name": "r²SCAN in a supercell, on paths from nudged elastic bands in the learned potential PET-MAD", "program": "The DFT code, with UPET 0.3.1 and ASE 3.30 for the paths", "known_error": "For doubly charged ions in crystals without moments we have compared only four barriers with measurements, which plain r²SCAN missed by 0.1 to 0.3 eV, three of them too low."}, "notes": ["The barrier is the least energy, above the lowest form of one isolated vacancy, at which the hops that were found join into an endless path. The energy to make the vacancy, its binding to other defects, and zero-point motion are left out.", "The supercell has 54 atoms and repeats every 12.5 Å, with the crystal's lattice held. The vacancy is made by removing Cd²⁺, against a uniform background charge, so no polaron goes with it.", "The potential's own values, the neighbours at the saddle and the size corrections come from structures that the learned potential PET-MAD relaxed and DFT didn't. The potential was trained on r²SCAN, and has no notion of charge.", "Each energy has its own size correction, for the strain between the defect and its periodic copies, which the potential finds in a cell of 324 atoms. By a sum over point charges, the charge's interaction with its copies makes the barrier too high by about 0.7 eV divided by the static permittivity, which wasn't calculated.", "Fixed settings of the search for hops, unless a run says otherwise: BFGS relaxes the defect's forms to 0.015 eV/Å or for 150 steps, whichever comes first. A band starts with 5 to 9 images between its ends, and has springs of 1 eV/Å² and the improved tangent. FIRE moves it to 0.3 eV/Å or for 25 steps, and then, with its top image climbing and looser limits for the others, to 0.04 eV/Å or for 80 steps. A band that passes a resting place is split there. A top image that hasn't settled is then moved on its own, by BFGS. A hop is given up if its ends relax to other places, if over 0.12 eV/Å is left on its top image, or if an atom jumps over 2.2 Å between images. In a larger cell BFGS relaxes each form and saddle to 0.01 eV/Å or for 110 steps, with a saddle kept from moving along its band. Any band still running 120 minutes into the search is stopped, and so is any relaxation at 180 minutes.", "Fixed settings of DFT's correction of a hop: it takes up to 10 quasi-Newton steps, which start from the potential's force constants and move no atom over 0.2 Å. They end once the next is predicted to change the energy by under 0.02 eV, or 0.06 after the last that is allowed, and that change is added. A saddle whose first forces reach 0.15 eV/Å (rms) is also tested by a step off it, if any step is left.", "The remaining notes are on the crystal's structure and ground state.", "The gap in r²SCAN is typically 20 to 30% too narrow, by our tests."], "caution": "Some of these results are doubtful; see the notes after them.", "values": {"barrier_eV": 0.82, "path_crosses_the_crystal": "in all three directions", "hops_calculated_in_DFT": [{"between": "two Cd sites", "length_Å": 4.16, "direction": "along ⟨110⟩", "saddle_above_the_lowest_form_eV": 0.82}], "neighbours_of_the_moving_ion": {"at_the_limiting_saddle": "5 S at 2.45 to 2.84 Å and 2 Cd at 3.39 Å", "nearest_other_atom_there": "S at 3.92 Å", "nearest_S_there_had_they_not_moved": "2.07 to 3.09 Å", "nearest_S_when_it_is_on_its_lattice_site": "4 at 2.55 Å"}, "size_correction_in_the_barrier_eV": -0.02, "by_the_learned_potential_alone": {"barrier_eV": 0.86, "energies_along_the_limiting_hop_without_size_correction_eV": [0.0, 0.12, 0.42, 0.74, 0.88, 0.78, 0.48, 0.14, 0.0], "limiting_hop_bows_by_Å": 0.7}}, "structure": {"cell": {"a": 5.878}, "sites": [["Cd", "4a", 0, 0, 0], ["S", "4c", 0.25, 0.25, 0.25]], "relaxed_in": "r²SCAN", "starting_structure": "a measured one from the Crystallography Open Database"}, "ground_state": {"method": "r²SCAN", "program": "dft", "energy_above_hull_meV_per_atom": 0, "magnetic_order": "none"}, "notes_on_the_results": {"notes": ["For the vacancy and the saddle, DFT's energy is that of a structure which the potential relaxed and DFT didn't, since DFT's forces on it were already small.", "On the potential's vacancy and saddle, r²SCAN found forces of 0.07 eV/Å (rms), so small that the energy to be gained by relaxing was only estimated.", "In the supercell the potential has 0.88 eV for the saddle that limits its own easiest path, and on the same structures, with no atom moved, a second potential, PET-OMat, has 0.77 eV.", "The search follows a limited number of forms and hops, and can miss a lower path. Of 2 candidate hops, 1 was followed to a saddle."]}, "run_times": {"this_property": ["The learned potential PET-MAD, relaxations and nudged elastic bands for a vacancy's hops (53 atoms, at least 1 path, minima and saddles relaxed again with 323 atoms): 50 s on 16 vCPUs (Intel Xeon).", "The learned potential PET-MAD, finite-difference Hessian to precondition DFT's steps, 2 runs (53 atoms): 44 to 45 s each on 4 vCPUs (AMD EPYC).", "r²SCAN single point, 2 runs (53 atoms, 1 k-point, charged cell): 19 to 23 s each on 4 vCPUs (AMD EPYC).", "Together these used 22 vCPU-minutes."]}}